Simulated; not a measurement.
{"formula": "Zr", "space_group": "P6_3/mmc", "property": "relaxed structure and ground state", "method": {"name": "PBEsol", "program": "dft", "in_general": "The crystal is relaxed with density functional theory in a plane-wave PAW code, using PBEsol, a GGA functional, with spin. DFT starts from a learned potential's guess (PET-MAD or PET-OMat) where that lies near the starting structure, and from the starting structure too where the guess goes far. A few collinear magnetic orders are tried wherever a moment survives, and the relaxation keeps the starting symmetry unless such an order lowers it. All this is at 0 K, for perfectly ordered crystals, without zero-point energy, spin–orbit coupling, a Hubbard U or long-range dispersion forces."}, "structure": {"cell": {"a": 3.184, "c": 5.116}, "sites": [["Zr", "2c", "1/3", "2/3", 0.25]], "relaxed_in": "PBEsol", "starting_structure": "a measured one from the Crystallography Open Database", "before_relaxation": {"space_group": "P6_3/mmc", "cell": {"a": 3.232, "c": 5.147}, "sites": [["Zr", "2c", "1/3", "2/3", 0.25]]}}, "values": {"volume_Å3_per_atom": 22.46, "density_g_per_cm3": 6.74, "formation_energy_eV_per_atom": 0.0, "band_gap_eV": 0.0, "magnetic_order": "none"}, "measured": ["Measured at an unlisted temperature: a = 3.232 Å and c = 5.147 Å (Wyckoff, Crystal Structures, volume 1, 1963; COD 9008523). The relaxed volume is 3.5% smaller."], "notes_on_the_results": {"notes": ["Relaxed Zr: space group P6_3/mmc, 2 atoms in the primitive cell, 22.46 Å³ per atom, 6.74 g/cm³", "Neighbours: Zr has 12 Zr (6 at 3.15 and 6 at 3.18 Å) [anticuboctahedron].", "Formation energy: 0.000 eV per atom, from hcp Zr (space group P6_3/mmc).", "Magnetism: no moments. No lower state came from starting with parallel or opposed spins.", "Band gap (PBEsol): none, so it is a metal. The density of states at the Fermi level, averaged over about 0.1 eV, is 0.99 per eV per atom."]}, "run_times": {"this_calculation": ["PBEsol single point, 7 runs: from 1 s (2 atoms, 1,352 k-points, light settings) to 7 s (4 atoms, 784 k-points, spin-polarised, light settings) on 4 vCPUs (AMD EPYC), summing to 26 s.", "PBEsol relaxation, 2 runs (2 atoms): 9 s (5,733 k-points, 5 steps) and 10 s (2,250 k-points, 6 steps) on 4 vCPUs (AMD EPYC).", "PBEsol single point with band energies (2 atoms, 1,152 k-points, bands at 356 k-points): 3 s on 4 vCPUs (AMD EPYC).", "Together these used 3.2 vCPU-minutes."]}}